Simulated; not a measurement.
{"formula": "ZnGa3Sn", "space_group": "P2_1/m", "property": "Mössbauer parameters", "of": {"nucleus": "119Sn"}, "method": {"name": "r²SCAN", "program": "dft", "known_error": "In our tests its isomer shifts missed 27 measured ones by 0.12 mm/s on average, and its splittings were typically a quarter off, and too large for tin(II)."}, "notes": ["The parameters are for atoms at rest. Velocities are for the γ ray of 23.87 keV. The splitting has the sign of eQVzz, for the excited level's tabulated quadrupole moment Q of −132 mb (Stone, IAEA, INDC(NDS)-0833, 2021).", "The isomer shift is against CaSnO₃ or SnO₂, from the density at the nucleus by a straight line that is fitted to the measured shifts of 27 sites. How well it ranks similar crystals hasn't been tested.", "Spin–orbit coupling is left out, which can move the gradients at and beside Sn. In our tests it moved some heavy elements' by next to nothing, and Bi's in Bi₂Se₃ by over half.", "The remaining notes are on the crystal's structure and ground state.", "r²SCAN puts grey tin, the reference for Sn, about 0.1 eV per atom too far below white tin, the metal (against the real difference in Mehl et al., arXiv:2010.07168). So a metal's formation energy can be about 0.1 eV too high for each Sn atom, as our fit to measured intermetallics also finds, with a wide scatter. That changes its energy above the hull only where elemental Sn is a competing phase."], "caution": "The crystal's structure or ground state is in some doubt; see the notes after the results.", "structure": {"cell": {"a": 6.653, "b": 5.373, "c": 6.428, "beta": 119.72}, "sites": [["Zn", "2a", 0, 0, 0], ["Ga", "2e", 0.2455, 0.25, 0.4516], ["Ga", "2e", 0.2982, 0.25, 0.9072], ["Ga", "2e", 0.6839, 0.25, 0.6409], ["Sn", "2e", 0.7614, 0.25, 0.258]], "relaxed_in": "r²SCAN", "starting_structure": "a calculated one from the Alexandria database"}, "values": {"sites": {"Sn": {"isomer_shift_mm_per_s": 2.26, "quadrupole_splitting_mm_per_s": 0.67, "Vzz_1e21_V_per_m2": -7.62, "asymmetry": 0.59, "Vzz_axis": "towards a neighbouring Ga"}}}, "ground_state": {"method": "r²SCAN", "program": "dft", "energy_above_hull_meV_per_atom": 103, "magnetic_order": "none"}, "notes_on_the_results": {"notes": ["By Löwdin's projections, Sn's valence shell holds 1.34 s and 2.49 p electrons, of which the p orbital along the axis of Vzz holds 0.86 electrons, and the two across it 0.82 each on average. These counts move charge from anions to cations, so they compare only between sites with like neighbours, and to about 0.03 electron. In our tests an imbalance of under 0.2 electron followed the gradient poorly. In a few test crystals an s electron was worth about +3.6 mm/s of shift, and a p electron −0.4.", "The remaining notes are on the crystal's structure and ground state.", "The crystal's relaxation moved far from the starting structure."]}, "run_times": {"this_property": ["r²SCAN single point with electric field gradients, 2 runs (10 atoms): 27 s (960 k-points) and 41 s (2,048 k-points) on 16 vCPUs (AMD EPYC).", "r²SCAN single point (10 atoms, 504 k-points): 21 s on 16 vCPUs (AMD EPYC).", "Together these used 24 vCPU-minutes."]}}